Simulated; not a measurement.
{"formula": "YSi2", "space_group": "P6/mmm", "property": "relaxed structure and ground state", "method": {"name": "PBE", "program": "dft", "in_general": "The crystal is relaxed with density functional theory in a plane-wave PAW code, using PBE, a GGA functional, with spin. DFT starts from a learned potential's guess (PET-MAD or PET-OMat) where that lies near the starting structure, and from the starting structure too where the guess goes far. A few collinear magnetic orders are tried wherever a moment survives, and the relaxation keeps the starting symmetry unless such an order lowers it. All this is at 0 K, for perfectly ordered crystals, without zero-point energy, spin–orbit coupling, a Hubbard U or long-range dispersion forces.", "caveats": ["The real crystal lacks some of its Si. This is the ideal structure, with none missing."]}, "structure": {"cell": {"a": 4.103, "c": 3.955}, "sites": [["Y", "1a", 0, 0, 0], ["Si", "2d", "1/3", "2/3", 0.5]], "relaxed_in": "PBE", "starting_structure": "a calculated one from the Materials Project", "before_relaxation": {"space_group": "P6/mmm", "cell": {"a": 4.075, "c": 3.99}, "sites": [["Y", "1a", 0, 0, 0], ["Si", "2d", "1/3", "2/3", 0.5]]}}, "values": {"volume_Å3_per_atom": 19.22, "density_g_per_cm3": 4.18, "formation_energy_eV_per_atom": -0.535, "band_gap_eV": 0.0, "magnetic_order": "none"}, "notes_on_the_results": {"notes": ["Relaxed YSi₂: space group P6/mmm, 3 atoms in the primitive cell, 19.22 Å³ per atom, 4.18 g/cm³", "Neighbours: Y has 12 Si at 3.09 Å. Si has 3 Si at 2.37 Å and 6 Y at 3.09 Å. The shortest Y–Y distance is 3.96 Å.", "Formation energy: −0.535 eV per atom, from hcp Y (space group P6_3/mmc) and Si (space group Fd-3m).", "Magnetism: no moments. No lower state came from starting with parallel or opposed spins.", "Band gap (PBE): none, so it is a metal. The density of states at the Fermi level, averaged over about 0.1 eV, is 0.68 per eV per atom."]}, "run_times": {"this_calculation": ["PBE single point, 11 runs: from 2 s (3 atoms, 9×9×9 k-mesh, light settings) to 5 s (6 atoms, 450 k-points, spin-polarised, light settings) on 4 vCPUs (AMD EPYC), summing to 35 s.", "PBE relaxation, 2 runs (3 atoms): 5 s (810 k-points, 5 steps) and 7 s (4,352 k-points, 6 steps) on 4 vCPUs (AMD EPYC).", "PBE single point with band energies (3 atoms, 10×10×10 k-mesh, bands at 288 k-points): 4 s on 4 vCPUs (AMD EPYC).", "Together these used 3.4 vCPU-minutes."]}}